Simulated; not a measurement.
{"formula": "FePdCl6", "space_group": "C2/c", "property": "effective masses", "method": {"name": "r²SCAN+U+rVV10 without spin–orbit coupling or phonons, as the bare bands' conductivity masses, averaged over each edge's carriers at 300 K", "program": "The DFT code and BoltzTraP2 26.3.1"}, "notes": ["The layers lie in the ab plane.", "A carrier's mass is the harmonic mean over directions.", "The distance to the next band is the least at one k-point, among the states within 0.1 eV of the edge.", "The moments are held in their order, which a real crystal may have lost at 300 K. Another order, even of nearly the same energy, can halve or double a heavy mass.", "Values are capped at 50 mₑ. A heavier mass is only rough, and the interpolation's noise can make it far too light.", "These masses can depend strongly on the U, and with the same U two codes differed by a quarter in one of our tests. Real carriers in such a crystal may hop as small polarons, which are left out.", "The remaining notes are on the crystal's structure and ground state.", "r²SCAN+U+rVV10 can choose the wrong magnetic order, or give one to a crystal that really has none."], "caution": "Some of these results are doubtful; see the notes after them.", "structure": {"cell": {"a": 6.169, "b": 10.374, "c": 11.494, "beta": 92.26}, "sites": [["Fe", "4e", 0, 0.0086, 0.25], ["Pd", "4e", 0, 0.6688, 0.25], ["Cl", "8f", 0.149, 0.1672, 0.8667], ["Cl", "8f", 0.1768, 0.4892, 0.8648], ["Cl", "8f", 0.1669, 0.1569, 0.376]], "relaxed_in": "r²SCAN+U+rVV10 (U = 2.5 eV on Fe)", "starting_structure": "a calculated one from the Open Quantum Materials Database"}, "values": {"electron_mass_mₑ": 15, "electron_masses_by_direction_mₑ": {"along b": 6.6, "at 2° from the normal to the bc plane": 27, "at 2° from c": "over 50"}, "electron_mass_within_layers_mₑ": 11, "electron_density_of_states_mass_mₑ": 11, "effective_density_of_conduction_states_at_300_K_per_cm3": 9.1e+20, "distance_to_the_next_conduction_band_of_its_spin_eV": 0.0, "hole_mass_mₑ": 23, "hole_masses_by_direction_mₑ": {"at 21° from [10−1]": 17, "at 13° from [101]": 24, "along b": 33}, "hole_mass_within_layers_mₑ": 24, "hole_density_of_states_mass_mₑ": 12, "effective_density_of_valence_states_at_300_K_per_cm3": 1.1e+21, "distance_to_the_next_valence_band_of_its_spin_eV": 0.0}, "ground_state": {"method": "r²SCAN+U+rVV10", "program": "dft", "energy_above_hull_meV_per_atom": 10, "magnetic_order": "antiferromagnetic"}, "notes_on_the_results": {"notes": ["Electrons: 6.62 mₑ along b, 27.1 at 2° from the normal to the bc plane and 67 at 2° from c, with a harmonic mean of 14.8. Within the layers the mass runs from 6.62 mₑ along b to 27.1 along a, with a harmonic mean of 10.6. Their density-of-states mass, with all bands and valleys, is 11.0 mₑ. At the edge's own wavevector, the next band of its spin lies 0.04 eV higher. Among the states within 0.1 eV of the edge, that vertical distance falls to zero.", "The gap of these bands, 0.81 eV, is well under HSE06's, 1.87, but HSE06 can overstate the gaps of such compounds, so either may be the nearer.", "The magnetic cell is twice as large as the crystal's primitive cell. That folds the bands, so the next band can be the same one, brought from another wavevector.", "The remaining notes are on the crystal's structure and ground state.", "The crystal has moments on Pd, which has no U, and in our tests on such compounds the gap in r²SCAN+U+rVV10 was typically a third of HSE06's."], "on_the_method": {"known_error": "We have no test on magnets or on bands as narrow as its electrons' and holes', whose masses depend strongly on the functional and the U, and whose real carriers often hop as small polarons."}}, "run_times": {"this_property": ["r²SCAN+U+rVV10 single point with band energies, 7 runs (32 atoms, 54 k-points, spin-polarised): from 27 s (bands at 1 k-point) to 4.9 min (bands at 160 k-points) on 16 vCPUs (Intel Xeon), summing to 20 min.", "BoltzTraP2, band interpolation and Boltzmann transport (32 atoms, 16 bands, 120 irreducible k-points): 3 s on 4 vCPUs (AMD EPYC).", "Together these used 5.4 vCPU-hours."]}}